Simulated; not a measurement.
{"formula": "Ca4N2Se", "space_group": "Cmcm", "property": "infrared spectrum", "method": {"name": "r²SCAN, from the harmonic vibrations at Γ and the Born charges", "program": "dft", "known_error": "In our tests of r²SCAN on 200 measured infrared and Raman lines of 41 crystals, half of the frequencies were within 1.6% and nine in ten within 7%, soft ones worst, but no intensity was compared with a measurement."}, "notes": ["By symmetry, the optical modes are 6Ag + 4B1g + 2B2g + 6B3g, seen in Raman spectra alone; 7B1u + 7B2u + 4B3u, seen in infrared spectra alone; and 3Au, seen in neither.", "Only a few kinds of bond are examined in naming a mode's motion, so it may also stretch others.", "The lines are at their harmonic, transverse frequencies. Stability away from Γ wasn't calculated. Intensities are areas, averaged over directions and for a mole of the formula as it's written. A relative one has the largest as 100, and is null where symmetry forbids the line. Brackets give the direction of the field that is absorbed. Only the main shares of the kinetic energy are given.", "The remaining notes are on the crystal's structure and ground state.", "The gap in r²SCAN is typically 20 to 30% too narrow, by our tests."], "caution": "Some of these results are doubtful; see the notes after them.", "structure": {"cell": {"a": 3.726, "b": 12.219, "c": 12.126}, "sites": [["Ca", "4a", 0, 0, 0], ["Ca", "4c", 0, 0.4363, 0.25], ["Ca", "8f", 0, 0.2626, 0.6007], ["N", "8f", 0, 0.3629, 0.0684], ["Se", "4c", 0, 0.1111, 0.25]], "relaxed_in": "r²SCAN", "starting_structure": "a calculated one from the Alexandria database"}, "values": {"infrared_active_lines": 18, "strongest_line_cm-1": 251, "its_intensity_km_per_mol": 1684, "total_intensity_km_per_mol": 5937, "highest_polar_longitudinal_frequency_cm-1": 530, "lines": [{"frequency_cm-1": 78, "symmetry": "B1u (∥ c)", "relative_intensity": 2, "raman_active": false, "kinetic_energy": "Ca 74%, Se 17%"}, {"frequency_cm-1": 79, "symmetry": "Au", "relative_intensity": null, "raman_active": false, "kinetic_energy": "Ca 68%, N 32%"}, {"frequency_cm-1": 84, "symmetry": "B3u (∥ a)", "relative_intensity": 23, "raman_active": false, "kinetic_energy": "Ca 87%", "motion": "stretches Ca–N"}, {"frequency_cm-1": 85, "symmetry": "Au", "relative_intensity": null, "raman_active": false, "kinetic_energy": "Ca 99%"}, {"frequency_cm-1": 88, "symmetry": "B1g", "relative_intensity": null, "raman_active": true, "kinetic_energy": "Se 65%, Ca 34%"}, {"frequency_cm-1": 101, "symmetry": "Ag", "relative_intensity": null, "raman_active": true, "kinetic_energy": "Se 67%, Ca 31%"}, {"frequency_cm-1": 110, "symmetry": "B3g", "relative_intensity": null, "raman_active": true, "kinetic_energy": "Se 95%"}, {"frequency_cm-1": 131, "symmetry": "B3u (∥ a)", "relative_intensity": 0, "raman_active": false, "kinetic_energy": "Ca 48%, Se 40%"}, {"frequency_cm-1": 131, "symmetry": "B1u (∥ c)", "relative_intensity": 8, "raman_active": false, "kinetic_energy": "Ca 60%, Se 39%"}, {"frequency_cm-1": 138, "symmetry": "B2u (∥ b)", "relative_intensity": 12, "raman_active": false, "kinetic_energy": "Ca 63%, Se 33%"}, {"frequency_cm-1": 157, "symmetry": "B2u (∥ b)", "relative_intensity": 0, "raman_active": false, "kinetic_energy": "Ca 85%"}, {"frequency_cm-1": 175, "symmetry": "B1u (∥ c)", "relative_intensity": 0, "raman_active": false, "kinetic_energy": "Ca 83%"}, {"frequency_cm-1": 181, "symmetry": "B2u (∥ b)", "relative_intensity": 7, "raman_active": false, "kinetic_energy": "Ca 86%"}, {"frequency_cm-1": 186, "symmetry": "B2g", "relative_intensity": null, "raman_active": true, "kinetic_energy": "Ca 68%, N 32%"}, {"frequency_cm-1": 187, "symmetry": "B3g", "relative_intensity": null, "raman_active": true, "kinetic_energy": "Ca 99%"}, {"frequency_cm-1": 194, "symmetry": "Ag", "relative_intensity": null, "raman_active": true, "kinetic_energy": "Ca 73%, Se 27%"}, {"frequency_cm-1": 195, "symmetry": "B1g", "relative_intensity": null, "raman_active": true, "kinetic_energy": "Ca 63%, N 34%"}, {"frequency_cm-1": 199, "symmetry": "B1g", "relative_intensity": null, "raman_active": true, "kinetic_energy": "Ca 68%, Se 32%"}, {"frequency_cm-1": 200, "symmetry": "B3u (∥ a)", "relative_intensity": 6, "raman_active": false, "kinetic_energy": "Ca 70%, Se 30%"}, {"frequency_cm-1": 205, "symmetry": "B3g", "relative_intensity": null, "raman_active": true, "kinetic_energy": "Ca 80%, N 18%"}, {"frequency_cm-1": 217, "symmetry": "B2u (∥ b)", "relative_intensity": 6, "raman_active": false, "kinetic_energy": "Ca 64%, Se 19%, N 17%"}, {"frequency_cm-1": 222, "symmetry": "B1u (∥ c)", "relative_intensity": 0, "raman_active": false, "kinetic_energy": "Ca 83%, N 17%"}, {"frequency_cm-1": 249, "symmetry": "Ag", "relative_intensity": null, "raman_active": true, "kinetic_energy": "Ca 95%"}, {"frequency_cm-1": 251, "symmetry": "B3u (∥ a)", "relative_intensity": 100, "raman_active": false, "kinetic_energy": "N 66%, Ca 34%", "motion": "stretches Ca–N"}, {"frequency_cm-1": 254, "symmetry": "Au", "relative_intensity": null, "raman_active": false, "kinetic_energy": "N 67%, Ca 33%", "motion": "stretches Ca–N"}, {"frequency_cm-1": 255, "symmetry": "B1g", "relative_intensity": null, "raman_active": true, "kinetic_energy": "N 64%, Ca 35%", "motion": "stretches Ca–N"}, {"frequency_cm-1": 257, "symmetry": "B2g", "relative_intensity": null, "raman_active": true, "kinetic_energy": "N 68%, Ca 32%", "motion": "stretches Ca–N"}, {"frequency_cm-1": 263, "symmetry": "B1u (∥ c)", "relative_intensity": 0, "raman_active": false, "kinetic_energy": "Ca 73%, N 26%", "motion": "stretches Ca–N"}, {"frequency_cm-1": 278, "symmetry": "B3g", "relative_intensity": null, "raman_active": true, "kinetic_energy": "Ca 92%"}, {"frequency_cm-1": 284, "symmetry": "B2u (∥ b)", "relative_intensity": 34, "raman_active": false, "kinetic_energy": "Ca 79%, N 20%"}, {"frequency_cm-1": 295, "symmetry": "Ag", "relative_intensity": null, "raman_active": true, "kinetic_energy": "Ca 92%"}, {"frequency_cm-1": 327, "symmetry": "B1u (∥ c)", "relative_intensity": 2, "raman_active": false, "kinetic_energy": "Ca 54%, N 46%", "motion": "stretches Ca–N"}, {"frequency_cm-1": 336, "symmetry": "B2u (∥ b)", "relative_intensity": 50, "raman_active": false, "kinetic_energy": "N 51%, Ca 49%", "motion": "stretches Ca–N"}, {"frequency_cm-1": 370, "symmetry": "Ag", "relative_intensity": null, "raman_active": true, "kinetic_energy": "N 92%", "motion": "stretches Ca–N"}, {"frequency_cm-1": 382, "symmetry": "B3g", "relative_intensity": null, "raman_active": true, "kinetic_energy": "N 80%, Ca 19%", "motion": "stretches Ca–N"}, {"frequency_cm-1": 394, "symmetry": "B1u (∥ c)", "relative_intensity": 96, "raman_active": false, "kinetic_energy": "N 87%", "motion": "stretches Ca–N"}, {"frequency_cm-1": 436, "symmetry": "B3g", "relative_intensity": null, "raman_active": true, "kinetic_energy": "N 94%", "motion": "stretches Ca–N"}, {"frequency_cm-1": 457, "symmetry": "Ag", "relative_intensity": null, "raman_active": true, "kinetic_energy": "N 98%", "motion": "stretches Ca–N"}, {"frequency_cm-1": 517, "symmetry": "B2u (∥ b)", "relative_intensity": 5, "raman_active": false, "kinetic_energy": "N 86%", "motion": "stretches Ca–N"}]}, "ground_state": {"method": "r²SCAN", "program": "dft", "energy_above_hull_meV_per_atom": 42, "magnetic_order": "none"}, "notes_on_the_results": {"notes": ["The second strongest line, at 394 cm⁻¹, is 96% as strong as the strongest, so a small error could make them change places.", "The Born charges, as means over directions and each element's atoms, are 2.16 for Ca, −3.23 for N and −2.19 for Se."]}, "run_times": {"this_property": ["r²SCAN DFPT Γ-point phonons, permittivity and Born charges with their ground state (14 atoms, 80 k-points, further k-points of its own for the field's response): 57 s on 16 vCPUs (AMD EPYC)."]}}